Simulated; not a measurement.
{"formula": "Ir5ZnIn2B2", "space_group": "P4/mbm", "property": "vacancy", "of": {"defect": "Zn vacancy", "ends_as": "In on Zn's site beside a vacancy of In", "charge": 0}, "method": {"name": "r²SCAN supercell, relaxed in a fixed cell", "program": "dft", "known_error": "In 25 pure metals the vacancy's energy was 0.3 eV from the measured one on average and up to 1.1 eV off; no alloy or metallic compound was checked, and of magnetic compounds only two oxides, whose O vacancies were 0.3 and 0.9 eV too high."}, "notes": ["It is in a supercell of 80 atoms that repeats every 11.2 Å.", "In the compound the chemical potential of Zn is at most its element's, and wherever it is lower, the vacancy costs less by as much.", "The values leave out spin–orbit coupling."], "caution": "Some of these results are doubtful; see the notes after them.", "structure": {"cell": {"a": 9.559, "c": 2.957}, "sites": [["Ir", "2c", 0, 0.5, 0.5], ["Ir", "8j", 0.0705, 0.2166, 0.5], ["Zn", "2a", 0, 0, 0], ["In", "4g", 0.1779, 0.6779, 0], ["B", "4g", 0.3736, 0.8736, 0]], "relaxed_in": "r²SCAN", "starting_structure": "a calculated one from the Alexandria database"}, "values": {"formation_energy_with_its_atom_put_in_its_element_eV": 0.65, "the_same_with_no_atom_moved_eV": 1.82, "element_as": "hcp Zn (space group P6_3/mmc)", "change_of_net_moment_muB": 0.0}, "ground_state": {"method": "r²SCAN", "program": "dft", "energy_above_hull_meV_per_atom": 58, "magnetic_order": "none"}, "notes_on_the_results": {"notes": ["The energy with no atom moved is rough, since it adds the gain by relaxing as found on the relaxation's coarser k-points.", "Relaxing moves the nearest atoms: 8 Ir by 0.06 Å outwards; 2 Zn by 0.01 Å outwards. One In atom moves into the empty site and leaves its own, so the defect is an antisite beside a vacancy of In. The distances that shorten by 0.4 Å or more, to under 3.6 Å, are 4 In–Ir from 5.49 to 2.71 Å, 2 In–Zn from 4.60 to 2.97 Å, 2 In–In from 4.97 to 3.56 Å, 1 In–In from 7.04 to 3.58 Å and 2 B–In from 3.97 to 3.28 Å.", "A learned potential (PET-OMat) gave DFT its first guess, and found no other low minimum by pushing the atoms around this vacancy. The potential also relaxed nearby atoms of other elements into the empty site. Only its lowest result was a further starting structure for DFT, with one In moved in from 3.5 Å away. That led to the lowest form. A form with the site still empty could persist behind a barrier, which wasn't calculated. Such a search can miss a still lower form. Also relaxed: the same site from its first guess, 0.97 eV higher (its largest move is In's 0.10 Å)."]}, "run_times": {"this_property": ["The learned potential PET-OMat, relaxations of a supercell with a vacancy (79 atoms, 1 defect position): 54 s on 16 vCPUs (AMD EPYC).", "r²SCAN relaxation in a fixed cell (79 atoms, 3×3×3 k-mesh, 5 steps): 64 s on 16 vCPUs (Intel Xeon).", "r²SCAN single point, 5 runs: from 23 s (20 atoms, 500 k-points) to 2.6 min (79 atoms, 5×5×5 k-mesh) on 16 vCPUs (Intel Xeon), summing to 7.0 min.", "r²SCAN single point (20 atoms, 108 k-points): 20 s on 4 vCPUs (Intel Xeon).", "r²SCAN relaxation in a fixed cell, 2 runs (3×3×3 k-mesh): 2.0 min (79 atoms, 5 steps) and 2.5 min (80 atoms, 7 steps) on 16 vCPUs (Intel Xeon).", "r²SCAN single point, 3 runs (79 atoms): from 3.8 min to 12 min (both of those: 3×3×3 k-mesh, spin-polarised) on 16 vCPUs (Intel Xeon), summing to 25 min.", "Together these used 10 vCPU-hours.", "Its runs, timed or not, include those on the perfect crystal, but not any shared ones behind its element's energy.", "Besides those, the learned potential PET-OMat, relaxations with an atom of another element moved into the empty site: 17 min on 16 vCPUs (AMD EPYC), for 64 vacancies at once."]}}